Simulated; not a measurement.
{"formula": "C12H9Cl4NO2", "space_group": "P-1", "property": "Bader charges", "method": {"name": "r²SCAN+rVV10, with Bader's analysis of the density", "program": "our DFT code", "known_error": "In our tests on over 100 crystals, our DFT code's and VASP's mean charges of an element differed by 0.01 e in the median, and by about 0.3 e at most, in perchlorates, where our DFT code's match a calculation with all the electrons."}, "notes": ["Sites are numbered by element in the order of the structure's list, and are given only where an element's atoms differ by 0.05 e or more.", "A Bader charge is not an oxidation state: in a salt it's usually smaller, and in an alloy it also counts how the atoms share the space.", "Our own script averages the atoms' charges, and gives any maximum of the density on a bond between two like atoms of a non-metal or metalloid to those atoms.", "The remaining notes are on the crystal's structure and ground state.", "In a crystal of molecules, the gap in r²SCAN+rVV10 was typically 35 to 45% narrower than by G₀W₀ in our tests."], "values": {"mean_charges_e": {"C": 0.35, "H": 0.02, "O": -1.19, "N": -1.28, "Cl": -0.16}, "charges_of_unlike_sites_e": {"C1": -0.02, "C2": 0.15, "C3": 1.53, "C4": 0.03, "C5": 0.02, "C6": 0.03, "C7": 0.17, "C8": 0.04, "C9": 1.52, "C10": 0.36, "C11": 0.16, "C12": 0.16, "H1": 0.03, "H2": 0.03, "H3": 0.01, "H4": 0.01, "H5": -0.01, "H6": -0.01, "H7": 0.05, "H8": -0.02, "H9": 0.06}, "mean_basin_volumes_Å3": {"C": 8.2, "H": 6.7, "O": 18.0, "N": 11.0, "Cl": 27.4}}, "structure": {"cell": {"a": 5.156, "b": 11.039, "c": 12.09, "alpha": 103.53, "beta": 99.73, "gamma": 102.51}, "sites": [["C", "2i", 0.0262, 0.1832, 0.45], ["C", "2i", 0.0333, 0.5995, 0.8739], ["C", "2i", 0.0435, 0.1316, 0.9035], ["C", "2i", 0.0562, 0.6967, 0.9733], ["C", "2i", 0.0501, 0.8393, 0.3535], ["C", "2i", 0.105, 0.2171, 0.0251], ["C", "2i", 0.1623, 0.4113, 0.2268], ["C", "2i", 0.1766, 0.8688, 0.4833], ["C", "2i", 0.2336, 0.7291, 0.0927], ["C", "2i", 0.2618, 0.8814, 0.2861], ["C", "2i", 0.2894, 0.2223, 0.1243], ["C", "2i", 0.3184, 0.3218, 0.2262], ["H", "2i", 0.0451, 0.2645, 0.6833], ["H", "2i", 0.0637, 0.8434, 0.6438], ["H", "2i", 0.1002, 0.2887, 0.482], ["H", "2i", 0.1117, 0.1122, 0.6595], ["H", "2i", 0.2047, 0.1452, 0.4616], ["H", "2i", 0.261, 0.9733, 0.5212], ["H", "2i", 0.3305, 0.9867, 0.307], ["H", "2i", 0.3504, 0.8268, 0.4938], ["H", "2i", 0.439, 0.8447, 0.3066], ["O", "2i", 0.1422, 0.0457, 0.8635], ["O", "2i", 0.41, 0.6813, 0.1278], ["N", "2i", 0.157, 0.8296, 0.1606], ["Cl", "2i", 0.2178, 0.5364, 0.3495], ["Cl", "2i", 0.2338, 0.4945, 0.8734], ["Cl", "2i", 0.44, 0.6617, 0.6518], ["Cl", "2i", 0.4853, 0.1156, 0.1236]], "relaxed_in": "r²SCAN+rVV10", "starting_structure": "a measured one from the Crystallography Open Database"}, "ground_state": {"method": "r²SCAN+rVV10", "program": "our DFT code", "energy_above_hull_meV_per_atom": 252, "magnetic_order": "none"}, "run_times": {"this_property": ["Our DFT code, r²SCAN+rVV10 single point with Bader charges (56 atoms, 84 k-points): 43 s on 16 vCPUs (AMD EPYC)."]}}